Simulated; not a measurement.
{"formula": "CaAg2CoF6", "space_group": "P2_1/c", "property": "band gap", "method": {"name": "HSE06, without phonons or spin–orbit coupling", "program": "dft", "known_error": "In our tests on 44 magnetic insulators of 3d metals, HSE06 missed the measured gap, mostly an edge of absorption, by 0.7 eV on average, and was usually too wide."}, "notes": ["The least direct gap is taken within one spin.", "Excitations within a partly filled d shell can absorb light far below this gap.", "Coordinates of k are in the reciprocal axes of the conventional cell.", "The remaining notes are on the crystal's structure and ground state.", "r²SCAN+U can choose the wrong magnetic order, or give one to a crystal that really has none."], "caution": "The crystal's structure or ground state is in some doubt; see the notes after the results.", "structure": {"cell": {"a": 5.751, "b": 5.867, "c": 9.953, "beta": 124.86}, "sites": [["Ag", "4e", 0.2677, 0.0496, 0.751], ["Ca", "2a", 0, 0, 0], ["Co", "2d", 0.5, 0, 0.5], ["F", "4e", 0.1528, 0.0417, 0.263], ["F", "4e", 0.2765, 0.6956, 0.0585], ["F", "4e", 0.3673, 0.2187, 0.0594]], "relaxed_in": "r²SCAN+U (U = 2.3 eV on Co)", "starting_structure": "a calculated one from the Alexandria database"}, "values": {"band_gap_eV": 3.16, "gap_type": "between opposite spins", "valence_top_at": "zone-boundary point k = (0.5, 0, 0)", "conduction_bottom_at": "Γ", "least_direct_gap_eV": 3.21, "least_direct_gap_at": "Γ", "sizes_of_the_largest_moments_within_atomic_spheres_μB": {"Co": 2.66}}, "ground_state": {"method": "r²SCAN+U", "program": "dft", "energy_above_hull_meV_per_atom": 36, "band_gap_eV": 2.21, "magnetic_order": "ferromagnetic", "kind_of_order_is_decided_in_this_method": false}, "notes_on_the_results": {"notes": ["The valence top is in the minority spin, and the conduction bottom in the other.", "The remaining notes are on the crystal's structure and ground state.", "The magnetic order is undecided, since the lowest states are too close to rank with confidence."]}, "run_times": {"this_property": ["HSE06 single point with band energies (20 atoms, 30 k-points, bands at 8 k-points, spin-polarised): 91 s on 16 vCPUs (AMD EPYC)."]}}